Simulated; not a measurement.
{"series": "Loss of Br from GeBrₙH₄₋ₙ as a radical, in the gas", "what_changes": "the number of Br ligands, n", "about": "These values are gathered from the members' own records, and the series may have further members that aren't given here. A pair of members is compared in the methods that have both. The methods disagree on it if two put it in opposite orders, each by more than any stated margin, and it's otherwise too close to tell if one is within that margin. Signs are counted likewise. A percentage is null where the mean size is within the margin. Agreement between methods doesn't show that they're right.", "quantities": [{"quantity": "the reaction's enthalpy at 298 K, in kJ/mol", "methods_and_checks": ["Single points, in Gaussian bases, on PBE0-D3(BJ) structures, with shared vibrational and spin–orbit terms. CCSD(T) is in a triple-zeta basis, with MP2's correction to quadruple zeta. A member may never have been made. The check that follows covers only the members that are marked as within it. On 36 measured main-group bond enthalpies (nearly all to H, halogens or alkyls, and none of them to Ga or In), ωB97M-V is off by a mean of 10 kJ/mol (3.1%), and passes the marks that were set beforehand."], "members": [{"member": "GeH3Br", "note": "It's within the check.", "ωB97M-V": 331.9, "PBE0-D3(BJ)": 340.0, "r²SCAN-D4": 337.5, "ωB97M(2)": 344.1, "CCSD(T)": 340.5}, {"member": "GeH2Br2", "note": "It's within the check.", "ωB97M-V": 323.2, "PBE0-D3(BJ)": 331.3, "r²SCAN-D4": 329.1, "ωB97M(2)": 337.7, "CCSD(T)": 335.4}, {"member": "GeHBr3", "note": "It's within the check.", "ωB97M-V": 306.9, "PBE0-D3(BJ)": 313.7, "r²SCAN-D4": 310.6, "ωB97M(2)": 323.1, "CCSD(T)": 321.9}, {"member": "GeBr4", "note": "It's within the check.", "ωB97M-V": 285.8, "PBE0-D3(BJ)": 291.0, "r²SCAN-D4": 287.0, "ωB97M(2)": 303.5, "CCSD(T)": 302.7}], "agreement": {"margin": 4.0, "all methods": {"on_each_member's_sign": {"agree": 4, "disagree": 0}, "on_each_pair's_order": {"agree": 6, "disagree": 0}}, "PBE0-D3(BJ) against ωB97M-V": {"on_each_member's_sign": {"agree": 4, "disagree": 0}, "on_each_pair's_order": {"agree": 6, "disagree": 0}, "mean_difference": 7.05, "mean_absolute_difference_as_percent_of_the_mean_size": 2.3, "mean_absolute_difference_in_changes_between_members_as_percent_of_their_mean_size": 6.5}, "r²SCAN-D4 against ωB97M-V": {"on_each_member's_sign": {"agree": 4, "disagree": 0}, "on_each_pair's_order": {"agree": 6, "disagree": 0}, "mean_difference": 4.1, "mean_absolute_difference_as_percent_of_the_mean_size": 1.3, "mean_absolute_difference_in_changes_between_members_as_percent_of_their_mean_size": 10.3}, "ωB97M(2) against ωB97M-V": {"on_each_member's_sign": {"agree": 4, "disagree": 0}, "on_each_pair's_order": {"agree": 6, "disagree": 0}, "mean_difference": 15.2, "mean_absolute_difference_as_percent_of_the_mean_size": 4.9, "mean_absolute_difference_in_changes_between_members_as_percent_of_their_mean_size": 11.8}, "CCSD(T) against ωB97M-V": {"on_each_member's_sign": {"agree": 4, "disagree": 0}, "on_each_pair's_order": {"agree": 6, "disagree": 0}, "mean_difference": 13.2, "mean_absolute_difference_as_percent_of_the_mean_size": 4.2, "mean_absolute_difference_in_changes_between_members_as_percent_of_their_mean_size": 17.9}}}, {"quantity": "the length of the bond that breaks, in Å", "methods_and_checks": ["Relaxed in PBE0-D3(BJ), in the DFT code. On 33 measured gas-phase bond lengths, PBE0-D3(BJ) is off by a mean of 0.009 Å (0.5%), and passes the marks that were set beforehand."], "members": [{"member": "GeH3Br", "PBE0-D3(BJ)": 2.306}, {"member": "GeH2Br2", "PBE0-D3(BJ)": 2.291}, {"member": "GeHBr3", "PBE0-D3(BJ)": 2.281}, {"member": "GeBr4", "PBE0-D3(BJ)": 2.276}]}]}